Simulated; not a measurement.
{"formula": "Zr2Co3Cu", "space_group": "P6_3/mmc", "property": "magnetic ordering temperature, exchange couplings and magnons", "method": {"name": "r²SCAN linear response, with a classical Monte Carlo", "program": "The DFT code and UppASD 6.0.2"}, "notes": ["The spins are turned slightly, with all the electrons free to relax, and the energy is mapped on E = −Σ J e·e over pairs of unit vectors, so a positive J favours parallel spins.", "The Curie–Weiss temperature is much rougher than an ordering temperature, and can have the wrong sign where couplings compete.", "A coupling's neighbours are the number of such pairs that an atom of its first site has, on average.", "The remaining notes are on the crystal's structure and ground state.", "r²SCAN puts the magnetic metals Cr, Fe and Co too low in energy beside many of their compounds, so one that has been made can seem unstable, most of all where that element is among its competing phases.", "r²SCAN can give a metal moments that are too large, or that the real one lacks, and can choose the wrong order."], "caution": "Some of these results are doubtful; see the notes after them.", "values": {"curie_temperature_K": 492, "mean_field_temperature_K": 1070, "curie_weiss_temperature_K": 1070, "model_keeps_the_order": true, "magnon_bandwidth_meV": 799, "mean_spins_with_what_they_induce_μB": {"Co": 1.13}, "chief_couplings": [{"pair": "Co–Co", "distance_Å": 2.39, "neighbours": 2, "J_meV": 88.7}, {"pair": "Co–Co", "distance_Å": 2.48, "neighbours": 2, "J_meV": 51.4}, {"pair": "Co–Co", "distance_Å": 4.22, "neighbours": 4, "J_meV": 3.1}, {"pair": "Co–Co", "distance_Å": 4.4, "neighbours": 4, "J_meV": 3.4}, {"pair": "Co–Co", "distance_Å": 4.88, "neighbours": 4, "J_meV": -6.3}, {"pair": "Co–Co", "distance_Å": 4.88, "neighbours": 2, "J_meV": -1.5}, {"pair": "Co–Co", "distance_Å": 5.06, "neighbours": 2, "J_meV": 3.3}]}, "structure": {"cell": {"a": 4.876, "c": 8.329}, "sites": [["Zr", "4f", "1/3", "2/3", 0.0696], ["Co", "6h", 0.8302, 0.6604, 0.25], ["Cu", "2a", 0, 0, 0]], "relaxed_in": "r²SCAN", "starting_structure": "a calculated one from the Alexandria database"}, "ground_state": {"method": "r²SCAN", "program": "dft", "energy_above_hull_meV_per_atom": 61, "magnetic_order": "ferromagnetic"}, "notes_on_the_results": {"notes": ["In this calculation it is a metal. The moment on Zr (0.50 μB) counts as induced, and not as a spin. Induced moments are by Hirshfeld's partitioning.", "All of one atom's couplings add up to: Co +278 meV. The model fades them out between 12 and 24 Å, and each sum is of the faded ones, though the chief couplings are given whole.", "In the model this order is stable against every small turn, so no spiral, canting or other order lies lower.", "In one direction its order has next to no stiffness, since its layers or chains are hardly coupled or since couplings cancel, and a lone layer or chain of such spins never quite orders. So the Monte Carlo's figure is only an estimate: the temperature at which the order spreads across the finite sample that was simulated, or across one of its layers. Whether and where the real crystal orders would depend on its anisotropy and on quantum fluctuations, which are left out.", "The magnons are from linear spin-wave theory without anisotropy, and the stiffness D of ħω = Dq² is 123 meV Å², the geometric mean of three principal values that run from 26 to 270. That is an exchange stiffness A of 1.9 pJ/m. But the long waves depend too much on distant couplings for that to be given as a value. The higher magnons would be broadened by the electrons' spin flips. The model holds these small moments at a fixed size, so its magnons may be far off.", "The response is on a k-mesh of 600 points, with a smearing of 0.1 eV.", "Moments this small change their size as they turn, which the model leaves out, so the temperatures may be wrong by a factor of two or more.", "A metal's distant couplings converge slowly. In our test on 142 metals of up to 16 atoms, by the force theorem, a k-mesh 1.5 times as fine, with the couplings faded out by 36 Å, changed the mean-field temperature by a median 1%. It changed those stiffnesses and magnon speeds that we would give as values by a median 3%, and one in ten by over 14%, and it reversed the order's stability against small turns in 9 of the metals."]}, "run_times": {"this_property": ["r²SCAN single point (12 atoms, 144 k-points, spin-polarised, light settings): 13 s on 4 vCPUs (Intel Xeon).", "r²SCAN single point with exchange couplings (12 atoms, 600 k-points, spin-polarised): 9.8 min on 16 vCPUs (Intel Xeon).", "UppASD, classical Heisenberg Monte Carlo temperature scan with the model's ground state and spin waves (6 spins and 6,120 couplings per cell, supercells of some thousands of spins): 13 min on 4 vCPUs (AMD EPYC).", "Together these used 3.5 vCPU-hours."]}}